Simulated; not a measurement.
{"formula": "TlPu3Br8", "space_group": "R-3m", "property": "relaxed structure and formation energy", "method": {"name": "r²SCAN+U (U = 1 eV on Pu)", "program": "dft", "known_error": "On 18 oxides and halides of Np and Pu in our tests, each left out of the fit of its elements' energies, it missed measured formation enthalpies by 0.04 eV per atom on average, but, partly against estimated enthalpies, it put some halides 0.05 to 0.27 too low."}, "notes": ["A learned potential took the relaxation's first steps, and DFT finished it. No distortion of lower symmetry was looked for, except any that an order of spins or orbitals brings, so the crystal may be unstable against one.", "The values with spin–orbit coupling rest on a further run, with no atom moved and the spins started along c. All the others leave it out.", "The hull is built from a list of measured and predicted phases of these elements, in the same method. Most of those were relaxed by a learned potential and then loosely by DFT, which in a few left the potential's cell as it was.", "The energies of the metals with a U, and of O₂, F₂ and Cl₂, each have a shift that is fitted to measured formation enthalpies.", "The density takes Pu's mass number as 244.", "The states at the Fermi level are averaged over about 0.1 eV.", "A label such as Br1 counts that element's sites, in the structure's order.", "The formation energy is relative to hcp Tl, Pu's fitted energy and solid Br₂.", "Our list of phases has no other structure of this formula, so none was compared.", "The moments on plutonium are the spins alone, without the orbital moment, which opposes the spin and is usually as large or larger. The real moments on plutonium, and their order, may be quite different, and in many such metals they vanish. With five 5f electrons plutonium's real moment is about 1 μB at most, and with six it is zero, so a larger spin here doesn't mean a larger real moment.", "Plutonium has no stable isotope, so this crystal is radioactive.", "The formation energy isn't corrected for spin–orbit coupling.", "r²SCAN+U can choose the wrong magnetic order, or give one to a crystal that really has none."], "caution": "Some of these results are doubtful; see the notes after them.", "structure": {"cell": {"a": 8.752, "c": 23.735}, "sites": [["Tl", "3a", 0, 0, 0], ["Pu", "9d", 0.5, 0, 0.5], ["Br", "6c", 0, 0, 0.2367], ["Br", "18h", 0.1598, 0.8402, 0.0974]], "relaxed_in": "r²SCAN+U (U = 1 eV on Pu)", "before_relaxation": {"source": "a calculated one from the Alexandria database", "space_group": "R-3m", "cell": {"a": 8.594, "c": 23.929}, "sites": [["Tl", "3a", 0, 0, 0], ["Pu", "9d", 0.5, 0, 0.5], ["Br", "6c", 0, 0, 0.2364], ["Br", "18h", 0.1615, 0.8385, 0.098]]}}, "values": {"formation_energy_eV_per_atom": -1.779, "energy_above_hull_meV_per_atom": 44, "band_gap_eV": 0.0, "states_at_fermi_level_per_eV_per_atom": 0.59, "unenhanced_sommerfeld_coefficient_mJ_per_K2_per_mol_of_atoms": 1.4, "density_g_per_cm3": 4.99, "volume_Å3_per_atom": 43.73, "magnetic_order": "ferromagnetic", "kind_of_order_is_decided_in_this_method": false, "net_moment_μB_per_formula_unit": 17.0, "band_gap_with_spin_orbit_eV": 0.0, "states_at_fermi_level_with_spin_orbit_per_eV_per_atom": 0.63, "dimensions_of_bonding": 3, "is_polar": false, "nearest_neighbours_Å": {"Pu–Br": 2.97, "Tl–Br": 3.35}, "neighbours": {"Tl": "6 Br at 3.35 Å [TlBr₆ octahedron, angles 78 to 102°]", "Pu": "6 Br (4 at 2.97 and 2 at 3.02 Å) [PuBr₆ octahedron, angles 86 to 94°]", "Br1": "3 Pu at 3.02 Å", "Br2": "2 Pu at 2.97 Å (95° apart) and 1 Tl at 3.35 Å"}, "lowest_mixture_of_other_formulas": [{"formula": "Pu2Br5", "space_group": "P2_1/m", "share_of_atoms": 0.817, "formation_energy_eV_per_atom": -1.983, "structure_is_by_analogy": true}, {"formula": "Tl2PuBr5", "space_group": "Pnma", "share_of_atoms": 0.133, "formation_energy_eV_per_atom": -1.531, "structure_is_from": "Alexandria"}, {"formula": "Tl", "share_of_atoms": 0.05}], "energy_above_that_mixture_meV_per_atom": 44}, "notes_on_the_results": {"notes": ["Through its 6 Br, Tl shares edges with 6 Pu. Through its 6 Br, Pu shares edges with 2 Tl and 4 Pu.", "The magnetic order is undecided, since the lowest states are too close to rank with confidence.", "An order of the f orbitals strains the crystal by up to 1.2% and shifts atoms by up to 0.05 Å, which is averaged out in the structure that is given.", "Occupations of the f shells' natural orbitals, out of 1 for each spin, with U = 1 eV on Pu: Pu, majority 1.00 × 2, 0.99 × 3, 0.66, 0.04 and minority 0.02 × 3, 0.01 × 3, 0.00. These 5f orbitals are found without spin–orbit coupling, which would mix them, so the real states are combinations of them.", "The electrons with a U may settle in several states, and this is the lowest that a search found in this cell. The orbitals with a U have less symmetry than the starting structure, and the atoms were free to follow. An order of f orbitals can distort a crystal far more here than it really does.", "Any gap is under 0.05 eV. Its Fermi level lies about 0.3 eV below a gap of about 0.6 eV, with 1 hole between them for every 12 atoms.", "The crystal comes out as a metal with its U, which suits insulators: a U favours moments, and an order of charges or orbitals that would open a gap can be missed."]}, "run_times": {"relaxation_and_ground_state": ["The learned potential PET-OMat, first guess at the structure, which DFT may not use (12 atoms): 8 s on 4 vCPUs (AMD EPYC).", "r²SCAN+U single point, 4 runs (12 atoms, spin-polarised): from 56 s to 3.7 min (both of those: 25 k-points) on 4 vCPUs (Intel Xeon), summing to 7.6 min.", "r²SCAN+U single point, 23 runs (spin-polarised): from 33 s (12 atoms, 48 k-points, light settings) to 32 min (24 atoms, 24 k-points, light settings) on 16 vCPUs, summing to 2.8 h.", "r²SCAN+U search for the lowest filling of the orbitals, 3 runs (12 atoms, spin-polarised, light settings): from 6.3 min to 9.2 min (both of those: 8 k-points) on 4 vCPUs (Intel Xeon), summing to 23 min.", "r²SCAN+U relaxation, with its SCF unconverged, 6 runs (spin-polarised): from 6.0 min (12 atoms, 100 k-points) to 57 min (24 atoms, 108 k-points) on 16 vCPUs (Intel Xeon), summing to 2.1 h.", "r²SCAN+U relaxation, 2 runs (12 atoms, spin-polarised): 28 min (100 k-points, 11 steps) and 2.7 h (108 k-points, 17 steps) on 16 vCPUs (Intel Xeon).", "r²SCAN+U relaxation, 3 runs (12 atoms, spin-polarised): from 10 min (100 k-points, 3 steps) to 39 min (210 k-points, 2 steps) on 32 vCPUs (Intel Xeon), summing to 71 min.", "r²SCAN+U relaxation, out of memory (24 atoms, 108 k-points, spin-polarised): 9 s on 32 vCPUs (Intel Xeon).", "r²SCAN+U single point with band energies, with its SCF unconverged, 3 runs (12 atoms, 216 k-points, spin-polarised): from 9.7 min (bands at 258 k-points) to 12 min (bands at 38 k-points) on 16 vCPUs (Intel Xeon), summing to 33 min.", "r²SCAN+U single point with band energies, 3 runs (12 atoms, 216 k-points, spin-polarised): from 5.8 min (bands at 30 k-points) to 8.0 min (bands at 258 k-points) on 16 vCPUs (Intel Xeon), summing to 20 min.", "r²SCAN+U single point with density of states (12 atoms, 48 k-points, 384-point k-mesh for the density of states, spin-polarised): 2.9 min on 16 vCPUs (Intel Xeon).", "r²SCAN+U+SOC single point with density of states (12 atoms, 48 k-points, 384-point k-mesh for the density of states): 15 min on 32 vCPUs (Intel Xeon).", "Together these used 190 vCPU-hours."]}}